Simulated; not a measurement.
{"formula": "Li2TlHgF8", "space_group": "I-4m2", "property": "magnetic ground state among collinear orders", "method": {"name": "r²SCAN", "program": "dft", "known_error": "On insulators without a U in our tests, it told rightly whether a magnet has a net moment or is an antiferromagnet in 124 of 135, missed measured ordered moments by 0.4 μB on average, and gave an order to 9 of 22 that really have none. Its competing phases and elements may have used any of our builds. Put on one zero, their energies agreed within 0.13 meV per atom in nine of ten, but about one magnetic run in fifty ended in another state."}, "notes": ["The moments are spins alone, and a site's is that within a sphere whose radius is about 0.4 of its atom's shortest bond.", "A label such as F1 counts that element's sites, in the structure's order.", "The values with spin–orbit coupling rest on a further run, with no atom moved and the spins started along c. All the others leave it out."], "caution": "Some of these results are doubtful; see the notes after them.", "structure": {"cell": {"a": 6.756, "c": 6.965}, "sites": [["Li", "2a", 0, 0, 0], ["Li", "2c", 0, 0.5, 0.25], ["Tl", "2b", 0, 0, 0.5], ["Hg", "2d", 0, 0.5, 0.75], ["F", "8i", 0.1913, 0, 0.2002], ["F", "8i", 0.308, 0, 0.564]], "relaxed_in": "r²SCAN", "starting_structure": "a calculated one from the Alexandria database"}, "values": {"magnetic_order": "antiferromagnetic", "kind_of_order_is_decided_in_this_method": true, "net_moment_μB_per_formula_unit": 0.0, "site_moments_μB": {"Hg": [0.32, -0.32], "F1": [0.14, -0.14]}, "with_spin_orbit": {"sizes_of_spin_moments_μB": {"Hg": 0.33}}, "without_it_on_the_same_k_points": {"sizes_of_spin_moments_μB": {"Hg": 0.32}}, "list_of_orders": [{"order": "spins opposed in half of the Hg–Hg pairs at 5.91 Å, all at 6.76 Å and all at 6.97 Å", "energy_meV_per_magnetic_atom": -22}, {"order": "the ground state's order (spins opposed in half of the Hg–Hg pairs at 5.91 Å, all at 6.76 Å and none at 6.97 Å)", "energy_meV_per_magnetic_atom": -22}, {"order": "spins opposed in half of the Hg–Hg pairs at 5.91 Å, half at 6.76 Å and all at 6.97 Å", "energy_meV_per_magnetic_atom": -11.3}, {"order": "parallel spins", "energy_meV_per_magnetic_atom": 0}, {"order": "spins opposed in all of the Hg–Hg pairs at 5.91 Å, none at 6.76 Å and none at 6.97 Å", "energy_meV_per_magnetic_atom": 0.4}]}, "ground_state": {"method": "r²SCAN", "program": "dft", "energy_above_hull_meV_per_atom": 46}, "notes_on_the_results": {"notes": ["By their coarse meshes of k-points, the list's energies can be several meV off.", "Spins are opposed in half of the Hg–Hg pairs at 5.91 Å and in all at 6.76 Å. The spins form alternating (110) layers, 4.8 Å apart.", "This is the lowest state found from six collinear starts. The list's distances and energies, per Hg, are from rougher runs with fewer k-points, on the structure relaxed from parallel spins. With the full k-points, and relaxed only where that promised a gain, this state lies 22 meV per Hg below parallel spins. Relaxing this order promised next to no gain, so its structure is the one to which the parallel start relaxed. The list leaves out the state without moments, which lies at +100.", "At its size, the gap in r²SCAN is typically 20 to 40% too narrow, by our tests, and can be under half the real one."]}}